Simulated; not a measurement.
{"formula": "Zr6MnIr5", "space_group": "Cmmm", "property": "Bader charges", "method": {"name": "r²SCAN, with Bader's analysis of the density", "program": "our DFT code", "known_error": "In our tests on over 100 crystals, our DFT code's and VASP's mean charges of an element differed by 0.01 e in the median, and by about 0.3 e at most, in perchlorates, where our DFT code's match a calculation with all the electrons."}, "notes": ["Sites are numbered by element in the order of the structure's list, and are given only where an element's atoms differ by 0.05 e or more.", "A Bader charge is not an oxidation state: in a salt it's usually smaller, and in an alloy it also counts how the atoms share the space.", "Our own script averages the atoms' charges, and gives any maximum of the density on a bond between two like atoms of a non-metal or metalloid to those atoms.", "Electrons between the atoms, as in an electride, count as an atom's unless the density has a maximum there.", "The values leave out spin–orbit coupling.", "The remaining notes are on the crystal's structure and ground state.", "r²SCAN can give a metal moments that are too large, or that the real one lacks, and can choose the wrong order."], "values": {"mean_charges_e": {"Zr": 1.61, "Mn": -0.36, "Ir": -1.86}, "charges_of_unlike_sites_e": {"Zr1": 1.56, "Zr2": 1.64, "Ir1": -1.97, "Ir2": -2.01, "Ir3": -1.66}, "mean_basin_volumes_Å3": {"Zr": 13.1, "Mn": 16.0, "Ir": 23.8}}, "structure": {"cell": {"a": 4.618, "b": 13.862, "c": 6.681}, "sites": [["Zr", "4k", 0, 0, 0.2505], ["Zr", "8n", 0, 0.3332, 0.2495], ["Mn", "2b", 0.5, 0, 0], ["Ir", "2c", 0.5, 0, 0.5], ["Ir", "4i", 0, 0.1637, 0], ["Ir", "4j", 0, 0.1706, 0.5]], "relaxed_in": "r²SCAN", "starting_structure": "a calculated one from the Alexandria database"}, "ground_state": {"method": "r²SCAN", "program": "our DFT code", "energy_above_hull_meV_per_atom": 117, "magnetic_order": "antiferromagnetic"}, "run_times": {"this_property": ["Our DFT code, r²SCAN single point with Bader charges (24 atoms, 216 k-points, spin-polarised): 70 s on 16 vCPUs (AMD EPYC)."]}}